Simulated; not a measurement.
{"formula": "GdAlO3", "space_group": "Pnma", "property": "the electronic and static permittivities, Born charges and optical vibrations at Γ", "method": {"name": "the dielectric response, starting from the crystal as relaxed in HSEsol", "program": "our DFT code", "run_in": "HSEsol", "as_run": ["Our DFT code calculated the response to a field and the vibrations at Γ by perturbation theory in HSEsol, for the relaxed crystal, in its magnetic order. The force constants come from a coarser k-mesh than usual, on which soft polar vibrations come out too soft."], "by_quantity": ["birefringence: HSEsol, of the electrons alone, at long wavelengths; in size", "refractive index: HSEsol, of the electrons alone, at long wavelengths"], "in_general": "Perturbation theory gives the electronic permittivity and, except in most magnets, the Born charges. Where it can't take the ground state's functional, another stands in. Harmonic vibrations give the ions' part. Against measurements, r²SCAN's electronic permittivity was typically 5% off (HSE06's 2%), at worst 31% high or 66% low, and the top frequency 3%. Across 120 crystals, r²SCAN's static permittivity was typically 4% off below 20, and 21% above. Our DFT code gives the electrons' response and force constants. A repeat uses VASP. Our own scripts take slopes where runs give only forces or Berry phases, impose symmetry and sum rules, find the modes, and apply Gonze and Lee's formulas."}, "caution": "Some of these results are doubtful; see the notes after them.", "structure": {"cell": {"a": 5.274, "b": 7.383, "c": 5.202}, "sites": [["Gd", "4c", 0.0417, 0.25, 0.4905], ["Al", "4a", 0, 0, 0], ["O", "4c", 0.4841, 0.25, 0.5748], ["O", "8d", 0.2138, 0.5398, 0.7142]], "relaxed_in": "HSEsol", "starting_structure": "a measured one from the Crystallography Open Database"}, "values": {"electronic_permittivity": 3.95, "static_permittivity": 17.8, "refractive_index": 1.987, "birefringence": 0.028, "lowest_optical_vibration_at_Γ_in_cm⁻¹": 99, "highest_vibration_at_Γ_without_the_longitudinal_shift_in_cm⁻¹": 762, "highest_vibration_at_Γ_with_the_longitudinal_shift_in_cm⁻¹": 766}, "notes_on_the_results": {"notes": ["Our DFT code calculated the response to a field and the vibrations at Γ by perturbation theory in HSEsol, for the relaxed crystal, in its magnetic order. The force constants come from a coarser k-mesh than usual, on which soft polar vibrations come out too soft.", "Electronic permittivity ε∞, with the ions held: 3.95 along a, 3.89 along b and 4.00 along c, with a mean of 3.95. Well below the gap and above the vibrations, the mean gives a refractive index of 1.987, and the birefringence is 0.028.", "Born charges in e, as means over directions: Gd +4.03, Al +2.98, O1 −2.34 (principal values −2.58, −2.34 and −2.09), O2 −2.33.", "Static permittivity, with the ions free and the cell held: 18.1 along a, 17.2 along b and 18.1 along c, with a mean of 17.8. Of the 13.9 that the ions add to the mean, 2.98 comes from the vibration at 213 cm⁻¹ (kinetic energy 51% O, 31% Gd and 18% Al), 2.92 from that at 208 cm⁻¹ (53% O, 30% Gd and 17% Al) and 2.86 from that at 213 cm⁻¹ (48% O, 34% Gd and 18% Al). The lowest vibration that adds 0.1 or more is at 134 cm⁻¹ (90% Gd), and adds 0.25. The polar vibrations' mean frequency, weighted by what each adds and taken over inverse squares, is 243 cm⁻¹.", "Optical vibrations at Γ, without the longitudinal shift, run from 99 to 762 cm⁻¹, and number 57. The lowest one's kinetic energy is 95% Gd, and the highest one's 100% O. With the field that a long polar wave brings, the highest frequency in any direction is 766 cm⁻¹, and that vibration's kinetic energy is 64% O and 34% Al."]}, "run_times": {"this_calculation": ["Our DFT code, HSEsol DFPT Γ-point phonons with their ground state (20 atoms, 24 k-points, spin-polarised): 36 min on 16 vCPUs (AMD EPYC).", "Our DFT code, HSEsol single point (20 atoms, 18 k-points, spin-polarised): 56 s on 16 vCPUs (AMD EPYC).", "Our DFT code, HSEsol DFPT permittivity and Born charges with their ground state (20 atoms, 18 k-points, spin-polarised): 6.7 min on 16 vCPUs (Intel Xeon).", "Together these used 12 vCPU-hours."]}}